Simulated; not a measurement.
{"formula": "Cu2PdSiTe4", "space_group": "I-42m", "property": "optical response and colour of a metal", "method": {"name": "r²SCAN+rVV10", "program": "dft", "known_error": "In our tests on 21 metals, its reflectance near 633 nm missed the measured one by 4 percentage points in the median, but by 19 to 28 in copper, TiN and AuAl₂, and in an earlier test by 38 in VN."}, "notes": ["The spectrum is that of independent particles, without local fields or spin–orbit coupling. The free electrons' damping isn't calculated, but taken as 0.1 eV. The transitions between bands are smeared by 0.1 eV, and their lifetimes, which would smooth peaks and dips, are left out.", "A reflectance is a flat surface's at normal incidence, and the colour is that of its mirror reflection in daylight. They and ε are means over polarisations. The film is free-standing and has that mean ε, and the sunlight is AM1.5G. The sphere is far smaller than the wavelength, and a value for a range is a mean over photon energy. The dip is the lowest clear local minimum from 390 to 750 nm, and its place is only rough.", "r²SCAN+rVV10 puts the filled d bands of Cu too high, so any transitions from them begin too low, in a true metal by some tenths of an eV.", "The lowest plasmon is taken as the first energy at which ε₁ rises through zero with an ε₂ under 2, or under 5 if that zero is sharp. The strongest peak of energy loss can lie far higher. Over 8 eV ε₁ often grazes zero, so the plasmon can be many eV wide, and another zero could have counted. Its energy hasn't been tested against measurement."], "structure": {"cell": {"a": 6.024, "c": 11.351}, "sites": [["Cu", "4d", 0, 0.5, 0.25], ["Pd", "2a", 0, 0, 0], ["Si", "2b", 0, 0, 0.5], ["Te", "8i", 0.2446, 0.2446, 0.3715]], "relaxed_in": "r²SCAN+rVV10", "starting_structure": "a calculated one from the Alexandria database"}, "values": {"unscreened_plasma_energy_of_free_electrons_eV": 2.98, "polarisation_of_plasmon_and_onset": "none, as they are those of the mean ε", "lowest_plasmon_eV": 15.23, "interband_onset_eV": null, "reflectance_percent": {"450 nm": 28, "550 nm": 24, "633 nm": 27, "650 nm": 29}, "permittivity_at_633_nm": {"ε1": 2.8, "ε2": 6.0}, "dip_in_reflectance": {"wavelength_nm": 520, "reflectance_percent": 21}, "interband_ε2": {"0.5 eV": 57, "0.75 eV": 20, "1 eV": 11, "1.25 eV": 6.7, "1.5 eV": 4.1, "2 eV": 5.7, "3 eV": 7.2, "5 eV": 8.0}, "colour_CIELAB": {"L*": 56, "a*": 9, "b*": -5, "C*": 10}, "sunlight_absorbed_by_an_opaque_piece_percent": 60, "daylight_through_a_10_nm_film_percent": 61, "width_of_hyperbolic_range_eV": 0.0, "absorption_of_a_small_sphere_in_water_um2_per_um3": {"400 to 700 nm": 13, "700 to 1350 nm": 15}, "mean_interband_ε2_from_800_to_2500_nm": 16}, "ground_state": {"method": "r²SCAN+rVV10", "program": "dft", "energy_above_hull_meV_per_atom": 111, "magnetic_order": "none"}, "notes_on_the_results": {"notes": ["The mean ε₁ first rises through zero at 1.46 eV, but with an ε₂ of 4.2 that is too damped to count as a plasmon. With such a loss a zero counts only if its width is under a fifth of its energy, and this one's width is 0.30 eV. The lowest zero that is sharp, or has little loss, is the plasmon at 15.23 eV. By axis, the lowest plasmons are: none under 8 eV (a zero at 1.47 eV is too damped) across c and 1.44 eV along c.", "Up to 8 eV, the mean ε₂ of the transitions between bands has local peaks of 6.7 at 1.8 eV, 12 at 3.6 eV and 7.8 at 6.7 eV. It is already over 1 at 0.3 eV, the lowest energy that is looked at, so no onset is given. A clear window, in which it stays under 1 just above the plasmon, is looked for only where the plasmon lies under 5 eV.", "Between 0.5 and 5 eV, a small sphere of it in water absorbs with its most prominent peak at 1.37 eV, where its cross-section for each volume is 30 μm² per μm³ and ε is −2.4 + 3.8i for the polarisation that absorbs most. By 5 eV that cross-section has risen further, to 54. The sphere's plasmon needs ε₁ near −3.5 and a small ε₂.", "From 5.62 eV to 6.05 eV, ε₁ is negative for one polarisation and positive for another, and that is the widest of several such stretches. But to count as hyperbolic it has to be larger in size than ε₂ in both, and no such range is 0.05 eV wide. Within that stretch it comes nearest at 5.92 eV, where ε is −0.32 + 6.0i across c and 1.8 + 6.8i along c."]}, "run_times": {"this_property": ["r²SCAN+rVV10 single point with independent-particle optics (8 atoms, 288 k-points, 144-point k-mesh for the optics, 126 bands, k·p interpolation between the k-points): 51 s on 4 vCPUs (AMD EPYC)."]}}